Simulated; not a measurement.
{"formula": "Rb2KMg2Cl7", "space_group": "I4/mmm", "property": "band gap", "method": {"name": "HSE06, without phonons or spin–orbit coupling, but for the values that name the coupling", "program": "dft"}, "notes": ["Coordinates of k are in the reciprocal axes of the conventional cell."], "values": {"band_gap_eV": 6.18, "gap_type": "indirect", "valence_top_at": "zone-boundary point k = (0.5, 0.5, 0)", "conduction_bottom_at": "Γ", "least_direct_gap_eV": 6.54, "least_direct_gap_at": "Γ", "band_gap_with_spin_orbit_eV": 6.17}, "structure": {"cell": {"a": 4.947, "c": 25.855}, "sites": [["Rb", "4e", 0, 0, 0.1821], ["K", "2a", 0, 0, 0], ["Mg", "4e", 0, 0, 0.403], ["Cl", "2b", 0, 0, 0.5], ["Cl", "4e", 0, 0, 0.3075], ["Cl", "8g", 0, 0.5, 0.0931]], "relaxed_in": "r²SCAN+rVV10", "starting_structure": "a calculated one from the Alexandria database"}, "ground_state": {"method": "r²SCAN+rVV10", "program": "dft", "energy_above_hull_meV_per_atom": 10, "band_gap_eV": 5.53, "magnetic_order": "none"}, "notes_on_the_results": {"notes": ["The gap with spin–orbit coupling is HSE06's, less the 0.01 eV that the coupling takes from the gap in r²SCAN on this structure."], "on_the_method": {"known_error": "In our tests on 19 halides to which it gave over 6 eV, HSE06 was 2 eV narrower than the measured gap on average."}}, "run_times": {"this_property": ["HSE06 single point with band energies (12 atoms, 25 k-points, bands at 6 k-points): 17 s on 16 vCPUs (Intel Xeon).", "r²SCAN single point, 2 runs (12 atoms): 6 s (49 k-points) and 6 s (128 k-points) on 4 vCPUs (AMD EPYC).", "r²SCAN single point with band energies, 2 runs (12 atoms, 49 k-points): 7 s (bands at 24 k-points) and 18 s (bands at 49 k-points) on 4 vCPUs.", "r²SCAN+SOC single point with band energies (12 atoms, 49 k-points, with a search for the band edges over many further k-points): 16 s on 16 vCPUs (Intel Xeon).", "Together these used 11 vCPU-minutes.", "Of these, the runs added for a study of the band edges with spin–orbit coupling (methods run: r²SCAN, r²SCAN+SOC) used 6.7 vCPU-minutes.", "A calculation may also rest on runs that weren't added for it."]}}